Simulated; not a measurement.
{"formula": "Pd8GaGe2", "space_group": "C2/m", "property": "optical response and colour of a metal", "method": {"name": "r²SCAN", "program": "dft", "known_error": "In our tests on 21 metals, its reflectance near 633 nm missed the measured one by 4 percentage points in the median, but by 19 to 28 in copper, TiN and AuAl₂, and in an earlier test by 38 in VN."}, "notes": ["The spectrum is that of independent particles, without local fields or spin–orbit coupling. The free electrons' damping isn't calculated, but taken as 0.1 eV. The transitions between bands are smeared by 0.1 eV, and their lifetimes, which would smooth peaks and dips, are left out.", "A reflectance is a flat surface's at normal incidence, and the colour is that of its mirror reflection in daylight. They and ε are means over polarisations. The film is free-standing and has that mean ε, and the sunlight is AM1.5G. The sphere is far smaller than the wavelength, and a value for a range is a mean over photon energy.", "The lowest plasmon is taken as the first energy at which ε₁ rises through zero with an ε₂ under 2, or under 5 if that zero is sharp."], "values": {"unscreened_plasma_energy_of_free_electrons_eV": 4.81, "least_unscreened_plasma_energy_over_polarisations_eV": 4.18, "polarisation_of_plasmon_and_onset": "in the direction in which the crystal conducts best", "lowest_plasmon_eV": null, "interband_onset_eV": null, "reflectance_percent": {"450 nm": 52, "550 nm": 55, "633 nm": 57, "650 nm": 56}, "permittivity_at_633_nm": {"ε1": -3.4, "ε2": 19}, "interband_ε2": {"0.5 eV": 75, "0.75 eV": 47, "1 eV": 24, "1.25 eV": 20, "1.5 eV": 19, "2 eV": 18, "3 eV": 10, "5 eV": 6.6}, "plasmonic_quality_−ε1/ε2_at_633_nm": 0.18, "colour_CIELAB": {"L*": 79, "a*": 0, "b*": 3, "C*": 3}, "sunlight_absorbed_by_an_opaque_piece_percent": 38, "daylight_through_a_10_nm_film_percent": 27, "width_of_hyperbolic_range_eV": 0.0, "absorption_of_a_small_sphere_in_water_um2_per_um3": {"400 to 700 nm": 19, "700 to 1350 nm": 6.2}, "mean_interband_ε2_from_800_to_2500_nm": 33}, "structure": {"cell": {"a": 14.388, "b": 4.084, "c": 6.012, "beta": 110.32}, "sites": [["Pd", "4i", 0.0938, 0, 0.4607], ["Pd", "4i", 0.1721, 0, 0.9572], ["Pd", "4i", 0.3087, 0, 0.7102], ["Pd", "4i", 0.472, 0, 0.2189], ["Ga", "2a", 0, 0, 0], ["Ge", "4i", 0.3198, 0, 0.315]], "relaxed_in": "r²SCAN", "starting_structure": "a calculated one from the Alexandria database"}, "ground_state": {"method": "r²SCAN", "program": "dft", "energy_above_hull_meV_per_atom": 29, "magnetic_order": "none"}, "notes_on_the_results": {"notes": ["The free electrons' plasma energy is 4.81 eV (5.3 along b, 4.9 perpendicular to the ab plane and 4.2 along a). The plasmon is given for light polarised in the direction in which the crystal conducts best. That polarisation's ε₁ first rises through zero at 4.26 eV, but with an ε₂ of 6.9 that is too damped to count as a plasmon. That polarisation has no plasmon up to 24 eV.", "For light polarised in the direction in which the crystal conducts best, the ε₂ of the transitions between bands is already over 1 at 0.3 eV, the lowest energy that is looked at, so no onset is given.", "At 633 nm, depending on the polarisation, the reflectance runs from 55 to 57%, a contrast of 2 points.", "The absorption of a small sphere of it in water has no strong, clear peak between 0.5 and 5 eV, but rises to 63 μm² per μm³ by 5 eV. The sphere's plasmon needs ε₁ near −3.5 and a small ε₂.", "From 5.69 eV to 7.15 eV, ε₁ is negative for one polarisation and positive for another, and that is the widest of several such stretches. But to count as hyperbolic it has to be larger in size than ε₂ in both, and no such range is 0.05 eV wide. Within that stretch it comes nearest at 6.38 eV, where ε is −0.46 + 4.7i along b and 0.48 + 4.9i at 6° from c."]}, "run_times": {"this_property": ["r²SCAN single point with independent-particle optics (11 atoms, 384 k-points, 186 bands, k·p interpolation between the k-points): 92 s on 16 vCPUs (AMD EPYC)."]}}